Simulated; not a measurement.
{"formula": "YNiAl4", "space_group": "Cmcm", "property": "plasma frequency and Fermi velocity", "method": {"name": "r²SCAN", "program": "The DFT code and BoltzTraP2 26.3.1", "known_error": "In our tests on 28 metals, its plasma frequencies missed the measured ones by 13% in the median and were mostly too high, most of all in the magnets Fe and FeSn, at 1.7 and 2.6 times the measured."}, "notes": ["BoltzTraP2 interpolated the bands from 1224 irreducible k-points. The sums over the Fermi surface are at 300 K, without spin–orbit coupling. The plasma frequency is Drude's, unscreened. All electrons are taken to have one mean free path λ, which isn't calculated. Correlations that make electrons heavier are left out."], "values": {"plasma_frequency_eV": 4.38, "rms_fermi_velocity_1e5_m_per_s": 6.09, "resistivity_times_mean_free_path_1e-16_ohm_m2": 16.8, "lowest_plasma_frequency_eV": 2.91, "highest_plasma_frequency_eV": 5.14, "resistivity_times_mean_free_path_along_best_axis_1e-16_ohm_m2": 12.4, "resistivity_times_mean_free_path_along_worst_axis_1e-16_ohm_m2": 33.6}, "structure": {"cell": {"a": 4.041, "b": 15.358, "c": 6.591}, "sites": [["Y", "4c", 0, 0.3827, 0.25], ["Ni", "4c", 0, 0.7267, 0.25], ["Al", "4a", 0, 0, 0], ["Al", "4c", 0, 0.5775, 0.25], ["Al", "8f", 0, 0.1896, 0.0534]], "relaxed_in": "r²SCAN", "starting_structure": "a calculated one from the Materials Project"}, "ground_state": {"method": "r²SCAN", "program": "dft", "energy_above_hull_meV_per_atom": 0, "magnetic_order": "none"}, "notes_on_the_results": {"notes": ["The plasma frequency is 5.14 eV along a, 4.77 along c and 2.91 along b, with a root mean square of 4.38.", "The resistivity times λ is 12.4 × 10⁻¹⁶ Ω m² along a, 14.6 along c and 33.6 along b, with a harmonic mean of 16.8."]}, "run_times": {"this_property": ["r²SCAN single point with band energies, 7 runs (12 atoms, 240 k-points): from 6 s (bands at 201 k-points) to 36 s (bands at 452 k-points) on 16 vCPUs, summing to 1.9 min.", "BoltzTraP2, band interpolation and Boltzmann transport, 4 runs (12 atoms, 7 bands): from 5 s (201 irreducible k-points) to 14 s (1,224 irreducible k-points) on 4 vCPUs, summing to 31 s.", "Together these used 32 vCPU-minutes."]}}